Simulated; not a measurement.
{"formula": "Nb5Ni", "space_group": "Cmmm", "property": "relaxed structure and formation energy", "method": {"name": "r²SCAN", "program": "dft", "known_error": "On alloys and other crystals with few anions or none in our tests, it missed measured formation enthalpies by 0.05 eV per atom and volumes by 1.5% on average. Its competing phases and elements may have used any of our builds. Put on one zero, their energies agreed within 0.13 meV per atom in nine of ten, but about one magnetic run in fifty ended in another state."}, "notes": ["A learned potential took the relaxation's first steps, and DFT finished it. No distortion of lower symmetry was looked for, except any that an order of spins or orbitals brings, so the crystal may be unstable against one.", "The hull is built from a list of measured and predicted phases of these elements, in the same method. Most of those were relaxed by a learned potential and then loosely by DFT, which in a few left the potential's cell as it was.", "In our tests the cohesive energies of 22 transition metals missed by 0.4 eV per atom on average, and a compound carries its elements' errors in proportion.", "The states at the Fermi level are averaged over about 0.1 eV.", "A label such as Nb1 counts that element's sites, in the structure's order.", "The formation energy is relative to bcc Nb and ferromagnetic fcc Ni."], "values": {"formation_energy_eV_per_atom": -0.003, "energy_above_hull_meV_per_atom": 81, "cohesive_energy_eV_per_atom": 6.14, "band_gap_eV": 0.0, "states_at_fermi_level_per_eV_per_atom": 0.9, "unenhanced_sommerfeld_coefficient_mJ_per_K2_per_mol_of_atoms": 2.11, "density_g_per_cm3": 8.64, "volume_Å3_per_atom": 16.75, "magnetic_order": "none", "dimensions_of_bonding": 3, "is_polar": false, "nearest_neighbours_Å": {"Nb–Ni": 2.72, "Nb–Nb": 2.73}, "neighbours": {"Nb1": "10 Nb (4 at 2.73, 4 at 3.15 and 2 at 3.30 Å) and 4 Ni at 2.82 Å", "Nb2": "2 Ni at 2.72 Å and 12 Nb at 2.82 to 3.30 Å", "Nb3": "12 Nb (8 at 2.73 to 2.85 and 4 at 3.25 to 3.30 Å) and 2 Ni at 3.15 Å", "Ni": "12 Nb (4 at 2.72, 4 at 2.82 and 4 at 3.15 Å)"}, "shortest_distances_of_other_pairs_Å": {"Ni–Ni": 3.3}, "lowest_mixture_of_other_formulas": [{"formula": "Nb2Ni", "space_group": "I4/mcm", "share_of_atoms": 0.5, "formation_energy_eV_per_atom": -0.169, "structure_is_by_analogy": true}, {"formula": "Nb", "share_of_atoms": 0.5}], "energy_above_that_mixture_meV_per_atom": 81}, "measured": ["Measured on Nb5Ni (Fd-3m): volume 16.44 Å³/atom (diffraction)."], "structure": {"cell": {"a": 4.576, "b": 13.293, "c": 3.305}, "sites": [["Nb", "2a", 0, 0, 0], ["Nb", "4i", 0, 0.3376, 0], ["Nb", "4j", 0, 0.163, 0.5], ["Ni", "2c", 0.5, 0, 0.5]], "relaxed_in": "r²SCAN", "before_relaxation": {"source": "a calculated one from the Alexandria database", "space_group": "Cmmm", "cell": {"a": 4.597, "b": 13.443, "c": 3.327}, "sites": [["Nb", "2a", 0, 0, 0], ["Nb", "4i", 0, 0.3373, 0], ["Nb", "4j", 0, 0.1634, 0.5], ["Ni", "2c", 0.5, 0, 0.5]]}}, "notes_on_the_results": {"notes": ["Learned potentials relaxed some other structures of this formula and put them higher, and DFT didn't calculate them. The nearest is in space group Fd-3m, and is estimated to lie about 160 meV per atom higher.", "The relaxed crystal is itself among the listed phases, one from Alexandria.", "No lower state came from starting with parallel or opposed spins. The first, coarse run had moments, which died in the relaxation."]}, "run_times": {"relaxation_and_ground_state": ["The learned potential PET-OMat, first guess at the structure, which DFT may not use (6 atoms): 7 s on 4 vCPUs (AMD EPYC).", "r²SCAN single point, 18 runs: from 7 s (6 atoms, 336 k-points, light settings) to 35 s (12 atoms, 160 k-points, spin-polarised, light settings) on 4 vCPUs (AMD EPYC), summing to 4.5 min.", "r²SCAN single point, 2 runs (12 atoms, spin-polarised, light settings): 14 s (192 k-points) and 19 s (168 k-points) on 16 vCPUs (AMD EPYC).", "r²SCAN relaxation, 2 runs (6 atoms, 384 k-points, spin-polarised, 6 steps): 15 to 16 s each on 16 vCPUs (AMD EPYC).", "r²SCAN single point with band energies (6 atoms, 432 k-points, bands at 358 k-points): 7 s on 16 vCPUs (AMD EPYC).", "Together these used 37 vCPU-minutes."]}}